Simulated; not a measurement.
{"formula": "Li2SO4·H2O", "space_group": "P2_1", "property": "relaxed structure and ground state", "method": {"name": "B3LYP", "program": "dft", "in_general": "The crystal is relaxed with density functional theory in a plane-wave PAW code, using B3LYP, a hybrid functional that was fitted to molecules, with a fifth of exact exchange, with spin. DFT starts from a learned potential's guess (PET-MAD or PET-OMat) where that lies near the starting structure, and from the starting structure too where the guess goes far. A few collinear magnetic orders are tried wherever a moment survives, and the relaxation keeps the starting symmetry unless such an order lowers it. All this is at 0 K, for perfectly ordered crystals, without zero-point energy, spin–orbit coupling, a Hubbard U or long-range dispersion forces. Here r²SCAN relaxes each crystal first and searches its magnetic orders. B3LYP then relaxes it again on a coarser k-mesh, and its energy is corrected to the usual mesh by the change that r²SCAN shows between the two. In HSE06, where we tested it, that leaves an error of about 2 meV per atom in an insulator, and up to 20 in a metal. Where both functionals give a crystal no moments and a gap of over 0.15 eV, and r²SCAN shows that the coarser mesh displaces its structure, that is corrected in the same way."}, "structure": {"cell": {"a": 5.518, "b": 4.904, "c": 8.241, "beta": 107.59}, "sites": [["Li", "2a", 0.0584, 0, 0.3967], ["Li", "2a", 0.1923, 0.5155, 0.004], ["H", "2a", 0.4602, 0.8679, 0.3152], ["H", "2a", 0.4926, 0.6086, 0.5516], ["S", "2a", 0.2052, 0.0184, 0.792], ["O", "2a", 0.0723, 0.1312, 0.6209], ["O", "2a", 0.097, 0.145, 0.9185], ["O", "2a", 0.1618, 0.7197, 0.7895], ["O", "2a", 0.4083, 0.9454, 0.4079], ["O", "2a", 0.478, 0.0815, 0.8346]], "relaxed_in": "B3LYP", "starting_structure": "a measured one from the Crystallography Open Database", "before_relaxation": {"space_group": "P2_1", "cell": {"a": 5.454, "b": 4.857, "c": 8.173, "beta": 107.37}, "sites": [["Li", "2a", 0.0609, 0, 0.3943], ["Li", "2a", 0.1967, 0.5103, 0.0062], ["H", "2a", 0.4673, 0.9042, 0.3082], ["H", "2a", 0.4955, 0.643, 0.5634], ["S", "2a", 0.2076, 0.0134, 0.7922], ["O", "2a", 0.0662, 0.1273, 0.6217], ["O", "2a", 0.1003, 0.1364, 0.9217], ["O", "2a", 0.169, 0.7148, 0.7896], ["O", "2a", 0.4127, 0.9854, 0.397], ["O", "2a", 0.478, 0.0844, 0.8297]]}}, "values": {"volume_Å3_per_atom": 10.63, "density_g_per_cm3": 2.0, "formation_energy_eV_per_atom": -1.725, "band_gap_eV": 7.74, "least_direct_gap_eV": 7.74, "magnetic_order": "none"}, "measured": ["Measured at an unlisted temperature: a = 5.454 Å, b = 4.857 Å, c = 8.173 Å and β = 107.37° (Smith et al., The Journal of Chemical Physics, 1968; COD 1008190). The relaxed volume is 2.9% larger. In the measured cell, the relaxed fractional coordinates put every atom within 0.19 Å of its measured place."], "notes_on_the_results": {"notes": ["Relaxed Li₂SO₄·H₂O: space group P2_1, 20 atoms in the primitive cell, 10.63 Å³ per atom, 2.00 g/cm³", "Neighbours: Li1 has 4 O (1 at 1.92, 2 at 1.94 and 1 at 1.97 Å) [LiO₄ tetrahedron, angles 103 to 119°]. Li2 has 4 O (1 at 1.93, 1 at 1.96 and 2 at 1.99 Å) [LiO₄ tetrahedron, angles 102 to 120°]. H1 has 1 O at 0.97 Å, and faces 1 O at 1.97 Å (O–H···O 157°). H2 has 1 O at 0.97 Å, and faces 1 O at 2.00 Å (O–H···O 153°). S has 4 O (1 at 1.47, 1 at 1.48 and 2 at 1.49 Å). O1, O2 and O3 have 1 S at 1.48 to 1.49 Å and 2 Li at 1.94 to 1.99 Å. O4 has 2 H at 0.97 Å (109° apart) and 1 Li at 1.92 Å. O5 has 1 S at 1.47 Å and 1 Li at 1.93 Å. The shortest Li–Li distance is 3.16 Å.", "Formation energy: −1.725 eV per atom, from bcc Li (space group Im-3m), H₂ molecules, orthorhombic S₈ (space group Fddd) and O₂ molecules.", "Magnetism: no moments.", "r²SCAN had relaxed the crystal to 10.23 Å³ per atom.", "Band gap (B3LYP): 7.74 eV, direct, at Γ. On this structure r²SCAN's gap is 6.28 eV, and direct."]}, "run_times": {"this_calculation": ["r²SCAN single point, 2 runs (20 atoms): 4 s (18 k-points) and 23 s (48 k-points, spin-polarised) on 4 vCPUs (AMD EPYC).", "r²SCAN single point, 2 runs (20 atoms): 5 s (192 k-points) and 5 s (200 k-points) on 16 vCPUs (AMD EPYC).", "r²SCAN relaxation (20 atoms, 48 k-points, 8 steps): 15 s on 16 vCPUs (AMD EPYC).", "B3LYP relaxation (20 atoms, 18 k-points, 8 steps): 2.5 min on 16 vCPUs (AMD EPYC).", "r²SCAN single point with band energies (20 atoms, 48 k-points, bands at 112 k-points): 8 s on 16 vCPUs (AMD EPYC).", "r²SCAN single point with band energies (20 atoms, 48 k-points, bands at 5 k-points): 9 s on 4 vCPUs (AMD EPYC).", "B3LYP single point with band energies (20 atoms, 24 k-points, bands at 1 k-point): 31 s on 16 vCPUs (AMD EPYC).", "Together these used 59 vCPU-minutes."]}}